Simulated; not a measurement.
{"formula": "VCr2Si", "space_group": "Ama2", "property": "magnetic ground state among collinear orders", "method": {"name": "r²SCAN", "program": "dft", "known_error": "On metals of V to Ni other than oxides and halides in our tests, it told rightly whether a magnet has a net moment or is an antiferromagnet in 82 of 96, made strong magnets' net moments 14% too large on average, and gave moments to 13 of 22 that have no magnetic order. Its competing phases and elements may have used any of our builds. Put on one zero, their energies agreed within 0.13 meV per atom in nine of ten, but about one magnetic run in fifty ended in another state."}, "notes": ["The moments are spins alone, and a site's is that within a sphere whose radius is about 0.4 of its atom's shortest bond.", "A label such as Cr1 counts that element's sites, in the structure's order.", "r²SCAN puts the magnetic metals Cr, Fe and Co too low in energy beside many of their compounds, so one that has been made can seem unstable, most of all where that element is among its competing phases.", "Plain r²SCAN's moments in the antiferromagnetic metals that we tested were about right where the measured ones are large, but 1 to 2 μB too high where those are about 2 μB or less. Plain r²SCAN also gives moments, small or large, to many metals that have no magnetic order."], "caution": "Some of these results are doubtful; see the notes after them.", "values": {"magnetic_order": "antiferromagnetic", "kind_of_order_is_decided_in_this_method": true, "net_moment_μB_per_formula_unit": 0.0, "site_moments_μB": {"Cr1": [0.98, -0.98]}, "list_of_orders": [{"order": "the ground state's order (spins opposed in all of the Cr1–Cr1 pairs at 2.27 Å, all at 4.53 Å and none at 4.55 Å)", "energy_meV_per_magnetic_atom": -5.3}, {"order": "spins opposed in all of the Cr1–Cr1 pairs at 2.27 Å, none at 4.53 Å and none at 4.55 Å (0.4 μB on Cr)", "energy_meV_per_magnetic_atom": -0.6}, {"order": "no moments", "energy_meV_per_magnetic_atom": 0}]}, "structure": {"cell": {"a": 4.556, "b": 6.429, "c": 6.424}, "sites": [["V", "4b", 0.25, 0.1255, 0], ["Cr", "4a", 0, 0, 0.3731], ["Cr", "4b", 0.25, 0.3748, 0.2494], ["Si", "4b", 0.25, 0.2476, 0.6237]], "relaxed_in": "r²SCAN", "starting_structure": "a calculated one from the Open Quantum Materials Database"}, "ground_state": {"method": "r²SCAN", "program": "dft", "energy_above_hull_meV_per_atom": 23}, "notes_on_the_results": {"notes": ["By their coarse meshes of k-points, the list's energies can be several meV off.", "The crystal lies 23 meV per atom above another structure of this formula, one built by analogy with a form of Mn₂VSi, in space group Fm-3m.", "Spins are opposed in all of the Cr1–Cr1 pairs at 2.28 Å. The spins form alternating (110) layers, 1.9 Å apart. DFT often gives a metal weak moments that the real one lacks, so this one's may not be real.", "This is the lowest state found from 18 collinear starts. The list's distances and energies, per magnetic atom, are from rougher runs with fewer k-points, on the structure relaxed from parallel spins. With the two compared states relaxed and with the full k-points, this state lies 6.1 meV per magnetic atom below the state without moments. The atoms that count as magnetic here are half of the Cr."]}}